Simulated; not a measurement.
{"material": "amorphous SiO₂/largely crystalline HfO₂ with an oxide layer of 50% Ac and 50% P", "family": "dipole layers between amorphous silica and largely crystalline hafnia", "design": {"dopant": "P", "codopant": "Ac", "share": 50}, "added_cations_1e14_per_cm2": {"Ac": 3.63, "P": 3.63}, "method": "Learned potentials made this structure. NEP89 quenched the two films, and PET-MAD relaxed them, and then, with every mass set to 25 u, melted the middle of the stack at 5000 K, held it at 3200 K for 4.5 ps, cooled it to 1400 K in 9 ps and then to 100 K, and relaxed it. r²SCAN at 500 eV (PAW, Γ point, dipole correction) then relaxed it for up to 12 steps, towards 0.12 eV/Å. Atoms tagged 0 stayed where the potentials put them, and those tagged 2 moved as one body. The undoped stacks' and crystalline oxides' values were calculated beforehand in the DFT code, with the same PAW files. A threshold shift is the vacuum step of a blank, which is the same stack with a layer of HfO₂, less this stack's. In trials with P alone, no chain of bonds joined the silica to the hafnia in 3 of 16 cells. The shift of such a cell is that of two separate faces with the oxide between them, and not of a bonded gate stack.", "check_against_measurements": "This method missed its check: for six elements, differences between mean shifts were 0.32 V off, where 0.25 was allowed and predicting no change gives 0.44. That supports a large change's direction, and not its size. The other quantities are unchecked. No measured shift was compared for Ac. No measured shift was compared for P.", "limits": "There is no silicon channel, gate metal or fixed charge, and the layer was put at the interface by hand. The potentials have no explicit long-range electrostatics. PET-MAD's energies favour large dipoles more than r²SCAN's do, so it probably exaggerates differences between layers. The slab's free faces can set its gap. The melt's height is fixed by an assumed volume for each oxide, which the added thickness mostly repeats.", "note": "This is one small glass. Its step scatters from glass to glass by 0.6 to 1.2 V, depending on the layer, so only the mean of many is a prediction. A state's shares are as the DFT code divides it among the atoms, and another division would give other shares.", "zero_of_the_shifts": "The blank only adds HfO₂ to HfO₂, which should shift nothing, yet its vacuum step lies 0.26 ± 0.05 V from that of the stack with no layer, for an unknown cause. So the zero of these shifts is unsure by about that much, and those from the blank were mostly more negative than the measured ones.", "threshold_shift_of_all_cells_V": {"mean": -0.328, "standard_error": 0.091, "cells": 127, "mean_from_the_stack_with_no_layer": -0.067}, "r2SCAN": {"vacuum_step_hafnia_less_silica_eV": 0.149, "slab_gap_eV": 3.809, "highest_filled_state_shares": {"O": 0.96, "Si": 0.0, "Hf": 0.04, "P": 0.0, "Ac": 0.0}, "lowest_empty_state_shares": {"O": 0.69, "Si": 0.3, "Hf": 0.0, "P": 0.0, "Ac": 0.01}, "threshold_shift_V": -2.152, "largest_force_left_eV_per_angstrom": 0.12, "dopants": {"Ac": {"effective_coordination_number": 5.49, "oxygen_bond_angstrom": 2.531, "share_of_its_oxygens_on_Si": 0.26, "share_of_its_oxygens_on_Hf": 0.74}, "P": {"effective_coordination_number": 3.9, "oxygen_bond_angstrom": 1.537, "share_of_its_oxygens_on_Si": 0.25, "share_of_its_oxygens_on_Hf": 0.56}}, "Si_O_Si_bridges": 43, "oxygens_on_one_Si": 10, "O_O_bonds": 0}, "structure_from_the_learned_potentials": {"cell_angstrom": [10.5, 10.5, 31.0], "elements": "O O Si O Si Si Si O O O O Si O O O O O O O Si O Si O Si O Si Si O O Si O Si O O O O O Si O O Si O Si Si O O Si O O O O Si Si O O O Si O Si O O O O O O O O Si O Si Si O Hf O O Hf O Hf O O Hf O Hf O O O O O Hf Hf O O Hf O O O O Hf O O Hf O O O O O O O Hf Hf O O O O Hf O Hf O Hf Hf O O Hf Hf Hf O O Hf O O Hf O Hf O O O O Hf O Hf O O O O P O O O O O P O O O O Ac P O O P O O O Ac Ac O Ac O", "tags": "011100011011011010010101011011011011110001000101111110110001100010011101221111111222212112211211212112111122122121222221122211212222211122112121111111111111111111111111", "positions_angstrom": [[1.367, 3.552, 9.316], [3.217, 4.844, 10.901], [6.896, 4.83, 9.81], [5.954, 5.383, 11.046], [2.68, 0.043, 7.521], [1.785, 3.06, 7.82], [7.221, 2.867, 6.205], [4.64, 8.846, 13.483], [8.887, 9.974, 11.224], [1.906, 1.447, 7.753], [6.227, 9.499, 11.589], [3.796, 7.801, 12.555], [5.672, 4.278, 8.908], [8.087, 7.292, 15.384], [4.576, 3.653, 12.767], [3.459, 10.0, 8.867], [4.756, 0.919, 12.753], [0.466, 3.497, 6.895], [2.461, 7.602, 8.847], [0.189, 2.193, 12.062], [6.526, 1.433, 5.804], [0.949, 8.325, 13.566], [8.234, 2.994, 7.557], [7.359, 10.304, 10.777], [9.153, 5.465, 6.827], [4.578, 5.001, 11.843], [7.698, 2.714, 11.663], [6.089, 9.77, 7.038], [9.099, 2.198, 12.24], [5.668, 10.088, 13.025], [8.081, 5.749, 9.146], [10.486, 9.973, 10.969], [0.804, 3.648, 11.729], [5.876, 3.805, 6.418], [10.188, 7.342, 13.918], [0.501, 9.278, 12.355], [4.43, 6.32, 12.798], [2.135, 3.62, 10.77], [10.291, 7.312, 8.14], [7.688, 7.738, 7.616], [4.943, 3.433, 7.729], [1.223, 9.303, 14.866], [8.811, 6.591, 7.948], [9.366, 3.856, 6.675], [3.839, 0.305, 6.374], [3.729, 8.282, 11.015], [5.399, 0.698, 6.77], [2.914, 2.303, 11.401], [3.086, 5.464, 16.491], [6.567, 4.534, 15.401], [2.3, 7.596, 13.156], [1.437, 2.133, 14.9], [7.748, 4.08, 14.366], [5.242, 8.067, 8.828], [7.832, 3.666, 10.402], [0.529, 1.745, 13.568], [3.756, 8.474, 9.399], [8.5, 3.417, 5.286], [6.584, 8.789, 8.205], [7.002, 1.368, 11.093], [2.918, 2.021, 14.169], [1.533, 9.385, 7.225], [3.312, 3.668, 7.518], [7.314, 9.8, 9.254], [6.622, 4.508, 20.209], [0.505, 9.265, 9.618], [5.182, 1.82, 7.96], [2.125, 4.197, 16.72], [7.191, 3.649, 12.901], [3.79, 2.202, 12.808], [1.046, 8.33, 8.404], [0.51, 1.013, 10.991], [8.457, 9.587, 24.18], [4.959, 0.523, 25.707], [2.784, 2.81, 17.325], [1.64, 6.787, 17.622], [1.49, 9.28, 22.071], [4.905, 5.389, 19.66], [8.51, 9.343, 22.051], [4.948, 9.314, 22.079], [1.477, 5.303, 20.197], [10.204, 5.455, 23.899], [1.452, 4.336, 24.184], [3.207, 0.199, 23.896], [3.205, 5.446, 23.889], [10.219, 9.285, 20.048], [10.207, 0.204, 23.888], [8.03, 3.537, 17.928], [8.435, 10.331, 20.22], [6.706, 6.922, 25.281], [1.454, 0.521, 25.708], [5.099, 3.589, 18.143], [5.147, 0.086, 20.33], [1.452, 2.963, 25.658], [3.379, 9.524, 20.027], [10.261, 4.241, 20.121], [4.951, 2.965, 25.662], [6.827, 2.827, 16.7], [3.204, 2.921, 23.702], [4.972, 6.855, 21.111], [6.594, 3.016, 21.589], [8.454, 5.775, 25.714], [1.64, 1.767, 21.077], [2.915, 7.941, 16.163], [3.885, 1.452, 18.973], [1.457, 4.146, 22.059], [10.205, 8.178, 23.701], [6.705, 8.176, 23.698], [6.731, 7.821, 21.642], [10.206, 6.925, 25.286], [4.956, 5.773, 25.703], [2.962, 6.598, 19.115], [10.207, 2.928, 23.7], [8.456, 3.66, 22.081], [3.207, 6.92, 25.277], [3.206, 8.172, 23.693], [10.207, 1.671, 25.282], [6.707, 0.204, 23.89], [6.707, 1.669, 25.286], [3.202, 2.899, 21.625], [9.689, 1.404, 20.216], [8.457, 0.521, 25.708], [1.456, 9.586, 24.18], [3.206, 1.67, 25.286], [10.3, 8.007, 21.513], [3.215, 4.192, 20.047], [8.455, 8.217, 25.654], [3.172, 8.198, 21.529], [4.955, 8.214, 25.651], [8.458, 2.963, 25.656], [4.955, 4.332, 24.183], [6.707, 5.451, 23.892], [8.456, 4.338, 24.186], [2.812, 10.455, 16.616], [4.729, 1.632, 21.524], [1.553, 6.822, 21.539], [1.458, 8.215, 25.652], [4.957, 9.586, 24.18], [4.911, 4.128, 22.115], [10.287, 2.835, 21.496], [1.458, 5.774, 25.71], [7.055, 1.186, 20.882], [6.701, 2.924, 23.705], [0.302, 6.752, 19.213], [2.072, 9.238, 16.247], [4.966, 1.8, 16.6], [0.609, 1.272, 15.963], [6.177, 0.426, 18.543], [10.296, 6.347, 16.216], [8.479, 6.911, 21.15], [4.208, 2.366, 17.789], [8.33, 9.69, 18.195], [8.237, 2.714, 15.088], [1.172, 4.757, 17.907], [6.268, 9.063, 16.798], [9.058, 0.424, 14.8], [9.356, 6.562, 15.047], [7.496, 0.803, 16.566], [1.388, 3.703, 15.363], [7.013, 10.152, 17.524], [8.962, 5.21, 14.299], [5.932, 6.275, 18.204], [6.924, 10.362, 13.942], [8.554, 5.56, 18.914], [5.383, 6.912, 16.086], [1.022, 8.847, 17.335], [1.398, 0.335, 19.151], [6.654, 9.087, 20.179]]}, "structure_after_r2SCAN": {"cell_angstrom": [10.5, 10.5, 31.0], "elements": "O O Si O Si Si Si O O O O Si O O O O O O O Si O Si O Si O Si Si O O Si O Si O O O O O Si O O Si O Si Si O O Si O O O O Si Si O O O Si O Si O O O O O O O O Si O Si Si O Hf O O Hf O Hf O O Hf O Hf O O O O O Hf Hf O O Hf O O O O Hf O O Hf O O O O O O O Hf Hf O O O O Hf O Hf O Hf Hf O O Hf Hf Hf O O Hf O O Hf O Hf O O O O Hf O Hf O O O O P O O O O O P O O O O Ac P O O P O O O Ac Ac O Ac O", "tags": "011100011011011010010101011011011011110001000101111110110001100010011101221111111222212112211211212112111122122121222221122211212222211122112121111111111111111111111111", "positions_angstrom": [[1.367, 3.552, 9.316], [3.259, 4.828, 10.871], [6.912, 4.811, 9.808], [5.991, 5.366, 11.038], [2.68, 0.043, 7.521], [1.785, 3.06, 7.82], [7.221, 2.867, 6.205], [4.651, 8.827, 13.452], [8.917, 9.965, 11.215], [1.906, 1.447, 7.753], [6.255, 9.45, 11.564], [3.831, 7.767, 12.535], [5.672, 4.278, 8.908], [8.176, 7.177, 15.28], [4.617, 3.614, 12.726], [3.459, 10.0, 8.867], [4.798, 0.874, 12.667], [0.466, 3.497, 6.895], [2.461, 7.602, 8.847], [0.238, 2.169, 12.052], [6.526, 1.433, 5.804], [1.0, 8.256, 13.511], [8.234, 2.994, 7.557], [7.383, 10.282, 10.786], [9.153, 5.465, 6.827], [4.613, 4.974, 11.831], [7.741, 2.692, 11.625], [6.089, 9.77, 7.038], [9.155, 2.194, 12.153], [5.698, 10.051, 13.003], [8.081, 5.749, 9.146], [10.516, 9.971, 10.978], [0.886, 3.62, 11.748], [5.876, 3.805, 6.418], [10.232, 7.277, 13.795], [0.549, 9.268, 12.342], [4.482, 6.296, 12.767], [2.184, 3.6, 10.759], [10.291, 7.312, 8.14], [7.688, 7.738, 7.616], [4.943, 3.433, 7.729], [1.29, 9.184, 14.824], [8.811, 6.591, 7.948], [9.366, 3.856, 6.675], [3.839, 0.305, 6.374], [3.754, 8.275, 10.998], [5.399, 0.698, 6.77], [2.991, 2.274, 11.314], [3.183, 5.364, 16.405], [6.698, 4.472, 15.35], [2.322, 7.508, 13.055], [1.501, 2.05, 14.865], [7.861, 4.004, 14.312], [5.242, 8.067, 8.828], [7.84, 3.624, 10.338], [0.566, 1.685, 13.539], [3.756, 8.474, 9.399], [8.5, 3.417, 5.286], [6.584, 8.789, 8.205], [7.029, 1.346, 11.071], [2.961, 1.956, 14.086], [1.533, 9.385, 7.225], [3.312, 3.668, 7.518], [7.314, 9.8, 9.254], [6.786, 4.329, 20.139], [0.505, 9.265, 9.618], [5.182, 1.82, 7.96], [2.214, 4.113, 16.65], [7.246, 3.637, 12.845], [3.84, 2.154, 12.746], [1.046, 8.33, 8.404], [0.567, 0.998, 10.968], [8.647, 9.388, 24.104], [5.149, 0.323, 25.631], [2.889, 2.733, 17.242], [1.785, 6.693, 17.587], [1.674, 9.113, 21.989], [5.092, 5.24, 19.599], [8.687, 9.183, 21.97], [5.141, 9.162, 21.996], [1.666, 5.159, 20.138], [10.394, 5.256, 23.823], [1.643, 4.137, 24.108], [3.397, -0.0, 23.82], [3.395, 5.247, 23.813], [10.392, 9.168, 19.958], [10.397, 0.005, 23.812], [8.152, 3.314, 17.852], [8.622, 10.198, 20.155], [6.897, 6.723, 25.205], [1.645, 0.322, 25.632], [5.22, 3.487, 18.037], [5.308, -0.06, 20.252], [1.642, 2.764, 25.582], [3.558, 9.384, 19.94], [10.468, 4.081, 20.062], [5.142, 2.765, 25.586], [6.911, 2.732, 16.624], [3.395, 2.721, 23.626], [5.17, 6.72, 21.028], [6.779, 2.851, 21.516], [8.644, 5.576, 25.638], [1.82, 1.632, 21.032], [3.031, 7.834, 16.072], [3.999, 1.381, 18.899], [1.653, 3.998, 21.992], [10.396, 7.978, 23.625], [6.896, 7.977, 23.622], [6.923, 7.698, 21.551], [10.397, 6.726, 25.21], [5.146, 5.574, 25.627], [3.133, 6.468, 19.035], [10.397, 2.729, 23.624], [8.642, 3.498, 22.005], [3.397, 6.72, 25.201], [3.396, 7.973, 23.617], [10.398, 1.472, 25.206], [6.898, 0.004, 23.814], [6.897, 1.47, 25.21], [3.39, 2.75, 21.551], [9.874, 1.271, 20.166], [8.647, 0.322, 25.632], [1.646, 9.387, 24.104], [3.396, 1.47, 25.21], [10.499, 7.851, 21.384], [3.391, 4.059, 19.975], [8.646, 8.017, 25.578], [3.358, 8.055, 21.446], [5.145, 8.015, 25.575], [8.648, 2.764, 25.58], [5.146, 4.132, 24.107], [6.897, 5.252, 23.816], [8.646, 4.139, 24.11], [2.943, 10.359, 16.471], [4.916, 1.484, 21.447], [1.763, 6.667, 21.475], [1.648, 8.016, 25.576], [5.148, 9.386, 24.104], [5.092, 3.968, 22.042], [10.482, 2.682, 21.441], [1.648, 5.575, 25.634], [7.23, 1.044, 20.773], [6.891, 2.725, 23.629], [0.476, 6.654, 19.213], [2.201, 9.126, 16.18], [5.036, 1.696, 16.494], [0.716, 1.164, 15.932], [6.232, 0.306, 18.435], [10.435, 6.297, 16.094], [8.649, 6.768, 21.06], [4.313, 2.27, 17.697], [8.483, 9.715, 18.092], [8.339, 2.622, 14.983], [1.266, 4.672, 17.84], [6.456, 8.946, 16.731], [9.176, 0.286, 14.782], [9.459, 6.474, 14.958], [7.542, 0.728, 16.459], [1.446, 3.617, 15.311], [7.128, 10.082, 17.446], [9.094, 5.111, 14.217], [6.134, 6.124, 18.165], [6.97, 10.332, 13.88], [8.726, 5.359, 18.871], [5.539, 6.796, 16.045], [1.179, 8.752, 17.295], [1.559, 0.274, 19.046], [6.839, 8.967, 20.078]]}, "run_times": ["melt and quench of 2 cells with the learned potential PET-MAD, 64 runs (168 atoms): 2,144 to 7,727 s each on 4 vCPUs (AMD EPYC, Intel Xeon).", "r²SCAN relaxation, 127 runs (168 atoms): 392 to 2,006 s each on 16 vCPUs (AMD EPYC, Intel Xeon).", "HSE06 single point, 4 runs (168 atoms): 931 to 1,715 s each on 16 vCPUs (AMD EPYC, Intel Xeon)."]}